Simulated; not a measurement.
{"step": "Si–H → H in one of that atom's back bonds", "site": "a dangling bond on Si, backed by two Si and one O", "place": "0.6 Å into the Si from interface 1, the upper (001) face of Si under SiO₂", "stack": "HfO₂/SiO₂ on Si(001)", "series": ["the step X–H → H in one of that atom's back bonds (X is the site's own atom), at the dangling bonds in a stack of HfO₂/SiO₂ on Si(001)", "X–H → H in one of that atom's back bonds (X is the site's own atom), at the dangling bond that H102 leaves in a stack of HfO₂/SiO₂ on Si(001), and in stacks of the same bonding, by the channel's share of Ge"], "model": "The clean cell has 289 atoms and is 10.9 × 10.9 Å in the plane. It repeats 16 Å of Si, 6 Å of amorphous SiO₂, 10 Å of amorphous HfO₂ and 6 Å of amorphous SiO₂, with no vacuum. The cell is a periodic stack of 16 Å of Si(001), at its own r²SCAN lattice in the plane, and 10 Å of amorphous HfO₂, of about 9.5 g/cm³, with 6 Å of amorphous SiO₂ between them on each side. The channel's two faces have 24 Si–O and 4 Si–H bonds, and 2 Si–Si between their own atoms. The film has just enough oxygen to close every shell. The learned potentials NEP89 and PET-MAD melted the film and cooled it over about 160 ps, with restraints that kept the faces' chosen bonds, the layers and a small dipole, and kept it from crystallising. It was chosen from several such quenches for a clean gap and a weak field in the channel, in r²SCAN. r²SCAN made and undid 24 defects in it, to let it settle, and relaxed its atoms and its period. A real interface has many local structures, and this is only one model.", "method": "Plane-wave PAW DFT in our DFT code, with waves that fade out about a cutoff of 510 eV and end at 561, the one k-point (¼, ¼, ¼) and 0.01 eV of Gaussian smearing. A model of springs sketched routes for this step, with its possible partners and the sides from which they meet. PET-MAD and another learned potential followed those, and proposed 3 routes. The meta-GGA r²SCAN took a single point at each one's top, and relaxed the ends of each, with all atoms free in a fixed lattice. It ran a climbing-image nudged elastic band of five inner images on 1 of them. The screened hybrid HSE06 then relaxed that route's ends and band again. The values in the double range-separated hybrid HISS are single points on HSE06's structures. The values in the GGA RPBE are single points on r²SCAN's structures. The periodic images of each stage's fitted dipole are removed by this study's own model of layered dielectrics. Every functional's start, top and end were solved with a search for lower electronic states. This is one step at one site of one model, and another mechanism can be lower. The energies have no vibrations, tunnelling or temperature.", "known_errors": "Against 10 measured activation energies of H₂'s reaction with dangling bonds and of the H's loss, with zero-point terms, HSE06 was 0.35 eV off on average (16% of their size). That missed our marks, but beat predicting no change between like cases. The others' mean misses were: HISS 0.36 eV (17%), r²SCAN 0.39 eV (18%). At the Si and Ge of a channel, its barriers counted from H₂ in the gas were on average 0.33 eV too low (21%), and its energies to free an H atom 0.48 eV too high (18%). Some of the measured barriers count from H₂ dissolved in the oxide, which could move that first error by 0.1 eV (6%) either way. Those are all in Si, SiGe, SiC or SiO₂, and no other material's, passivant's or step's energy was checked. In 162 cases drawn at random, a wider search from another seed found a top over 0.1 eV lower in r²SCAN for 11, by up to 1.05 eV (65% of its barrier). In 124 cases, VASP's r²SCAN barrier on the same structures differed by 0.01 eV on average (0.9%).", "notes": ["In HSE06 and r²SCAN the end lies under 0.03 eV below the top, and so is hardly a minimum."], "conventions": "The reaction energy is the end's less the start's. Each is this route's own local minimum, with the reactants or the products side by side, and their lowest form can lie well under it. Atoms keep their numbers in the clean stack, but for added ones and the site's own H, which follow those, and z runs across the layers. Each near atom is given in one periodic image, so a bond may cross the cell's edge. An IAO charge is an atom's charge in our DFT code's intrinsic atomic orbitals.", "bonds_in_HSE06": {"broken": ["Si88–Si91"], "formed": ["Si88–H290"]}, "barrier_eV": {"HSE06": 2.19, "HISS": 2.4, "r²SCAN": 2.12, "RPBE": 2.0}, "reverse_barrier_eV": {"HSE06": 0.01, "HISS": 0.03, "r²SCAN": 0.0, "RPBE": 0.0}, "reaction_energy_eV": {"HSE06": 2.18, "HISS": 2.37, "r²SCAN": 2.12, "RPBE": 1.99}, "agreement_of_the_functionals": {"spread_of_the_barrier": "0.40 eV, or 18% of HSE06's barrier", "all_give_the_reaction_energy_one_sign": true}, "paths": {"HSE06": {"distance_along_it_angstrom": [0.0, 0.36, 0.81, 1.17, 1.61, 2.0, 2.24], "uncorrected_energy_eV": [0.0, 0.05, 0.32, 0.84, 1.89, 2.19, 2.18], "lengths_angstrom": {"Si88–Si91": [2.33, 2.31, 2.29, 2.33, 2.59, 2.84, 2.98], "Si88–H290": [3.15, 3.02, 2.7, 2.35, 2.0, 1.74, 1.62]}}, "r²SCAN": {"distance_along_it_angstrom": [0.0, 0.37, 0.83, 1.24, 1.61, 2.05, 2.17], "uncorrected_energy_eV": [0.0, 0.05, 0.33, 0.98, 1.83, 2.12, 2.12], "lengths_angstrom": {"Si88–Si91": [2.33, 2.31, 2.3, 2.36, 2.6, 2.89, 2.96], "Si88–H290": [3.15, 3.03, 2.69, 2.29, 2.01, 1.72, 1.66]}}}, "hydrogen's_vibrations_in_r²SCAN": {"moving_atoms_with_all_others_held": ["H290"], "harmonic_modes_per_cm": {"start": [682, 793, 2187], "top": [663, 749, 1716], "end": [678, 870, 1655]}, "note": "The top's unstable mode needs atoms that are held here, so it isn't among these, and the top's zero-point term keeps a mode too many.", "zero_point_energy_to_add_eV": {"barrier": {"H": -0.033, "D": -0.023}, "reverse_barrier": {"H": -0.005, "D": -0.003}, "reaction_energy": {"H": -0.028, "D": -0.02}}}, "rates": {"about": "Estimates as (kT/h) exp(−barrier/kT), with any zero-point term above, and with no entropy or tunnelling. They are for atoms that already lie as at that end, so the supply of a reactant isn't in them. A barrier under 0.15 eV has none, nor has a path with no top between its ends, or an end that is held or that lies over a dip. The isotope ratio is from the harmonic partition functions of the modes above. An error of 0.1 eV is a factor of 18 at 125 °C, and of 6 at 400 °C.", "forward at 125 °C": {"log10_per_second": {"HSE06": -14.4, "HISS": -17.0, "r²SCAN": -13.5, "RPBE": -12.0}, "spread_in_decades": 5.0, "rate_over_that_with_D_for_every_moving_H": 1.3}, "forward at 400 °C": {"log10_per_second": {"HSE06": -3.0, "HISS": -4.6, "r²SCAN": -2.5, "RPBE": -1.6}, "spread_in_decades": 3.0, "rate_over_that_with_D_for_every_moving_H": 1.1}}, "electrons_in_HSE06": {"gap of Si, eV": 1.13, "start": {"iao_charges": {"H290": -0.1, "Si91": 0.67, "Si88": -0.16}}, "top": {"iao_charges": {"H290": -0.07, "Si91": 0.5, "Si88": -0.04}, "localised orbitals over the valence edge of Si": [{"eV": 0.07, "spin": "both", "filling": 1.0, "largest_shares": {"Si91": 0.28, "Si88": 0.11, "H290": 0.09, "Si81": 0.08}}]}, "end": {"iao_charges": {"H290": -0.09, "Si91": 0.49, "Si88": 0.01}, "localised orbitals over the valence edge of Si": [{"eV": 0.05, "spin": "both", "filling": 1.0, "largest_shares": {"Si91": 0.32, "Si81": 0.12, "H290": 0.08, "Si88": 0.07}}]}}, "ends_in_HSE06": {"start": [{"atom": "H290", "bonds_angstrom": {"Si91": 1.478}}, {"atom": "Si91", "bonds_angstrom": {"H290": 1.478, "O97": 1.66, "Si81": 2.312, "Si88": 2.326}, "bond_angles_degrees": [107.4, 107.4, 108.1, 109.7, 111.2, 113.1]}, {"atom": "Si88", "bonds_angstrom": {"Si91": 2.326, "Si75": 2.36, "Si80": 2.369, "Si96": 2.373}, "bond_angles_degrees": [100.4, 104.5, 108.4, 110.1, 112.4, 119.2]}], "end": [{"atom": "H290", "bonds_angstrom": {"Si91": 1.624, "Si88": 1.625}, "bond_angles_degrees": [133.1]}, {"atom": "Si91", "bonds_angstrom": {"H290": 1.624, "O97": 1.672, "Si81": 2.358}, "bond_angles_degrees": [102.3, 103.9, 108.0]}, {"atom": "Si88", "bonds_angstrom": {"H290": 1.625, "Si75": 2.341, "Si80": 2.36, "Si96": 2.372}, "bond_angles_degrees": [88.9, 102.1, 105.8, 113.3, 122.5, 123.4]}]}, "near_atoms_in_HSE06_angstrom": {"start": {"H290": [1.0, -0.69, 0.9], "Si91": [0.22, -1.31, -0.19], "Si88": [-0.99, 0.33, -1.32], "O97": [-0.88, -2.4, 0.41], "Si96": [-2.47, 1.36, 0.21], "O129": [-0.68, -0.56, 2.75], "O107": [-1.81, 1.61, 1.7], "Si75": [0.39, 1.69, -2.67], "Si175": [-0.92, 1.03, 2.94], "Si81": [1.7, -2.45, -1.55], "O205": [0.51, 1.77, 2.97], "O99": [-3.66, 0.28, 0.51], "Si80": [-2.38, -1.03, -2.68], "O103": [2.67, 2.18, 1.44], "Si217": [-0.22, -1.98, 3.4], "O272": [1.23, -2.49, 2.83], "Si94": [-1.99, -3.52, -0.07], "O101": [3.21, -3.15, 1.15], "Si73": [0.34, -3.83, -2.82], "Si90": [2.79, -3.97, -0.19], "Si119": [2.75, -3.09, 2.7], "Si72": [-1.01, 3.05, -3.98], "Si71": [-3.73, 0.33, -4.03]}, "top, those over 0.1 Å from the start": {"H290": [0.0, 0.0, 0.0], "Si91": [0.47, -1.47, 0.22]}, "end, those over 0.1 Å from the start": {"H290": [-0.07, -0.03, -0.19], "Si91": [0.51, -1.48, 0.28], "Si88": [-1.04, 0.44, -1.4]}}, "other_routes_in_r²SCAN": ["Its end relaxed to the start's bonds, or most of the way.", "Its end relaxed to the start's bonds, or most of the way."], "run_times": ["r²SCAN relaxation in our DFT code (289 atoms): 156 s on 16 vCPUs (AMD EPYC).", "r²SCAN single point with a search for lower states in our DFT code, 4 runs (289 atoms): 184 to 786 s each on 32 vCPUs (AMD EPYC, AMD EPYC 9755).", "sketches of the reaction's routes from a model of springs: 6 s on 2 vCPUs (AMD EPYC).", "searches for saddles and their ends with a learned potential, and not DFT (289 atoms): 15 s on one shared H100.", "r²SCAN single point in our DFT code, 3 runs (289 atoms): 92 to 112 s each on 16 vCPUs (AMD EPYC, Intel Xeon).", "r²SCAN relaxation of a reaction's end in our DFT code, 6 runs (289 atoms): 151 to 337 s each on 16 vCPUs (AMD EPYC, Intel Xeon).", "search of the reaction's routes with the learned potential PET-MAD (289 atoms): 537 s on 16 vCPUs (Intel Xeon).", "r²SCAN elastic band in our DFT code (289 atoms): 922 s on 32 vCPUs (AMD EPYC).", "HSE06 relaxation in our DFT code (289 atoms): 481 s on 32 vCPUs (AMD EPYC).", "HSE06 single point with a search for lower states in our DFT code, 4 runs (289 atoms): 74 to 89 s each on one H100.", "HSE06 relaxation of a reaction's end in our DFT code, 2 runs (289 atoms): 21 to 23 s each on one H100.", "HSE06 elastic band in our DFT code (289 atoms): 135 s on one H100.", "HISS single point with a search for lower states in our DFT code, 3 runs (289 atoms): 94 to 103 s each on one H100.", "HISS single point with a search for lower states in our DFT code (289 atoms): 100 s on one H200.", "RPBE single point with a search for lower states in our DFT code, 4 runs (289 atoms): 90 to 694 s each on 32 vCPUs (AMD EPYC, Intel Xeon).", "r²SCAN displacements of hydrogen in our DFT code, 3 runs (289 atoms): 548 to 743 s each on 16 vCPUs (Intel Xeon)."]}